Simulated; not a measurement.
{"formula": "CdGa4Sb4Se", "space_group": "R3m", "property": "point defect", "of": {"defect": "Se vacancy"}, "method": {"name": "r²SCAN+rVV10 supercell at one k-point, searched from several starting structures in PBEsol, corrected for its size, and set against HSE06's band edges", "program": "VASP 6.6.1, with our DFT code for the band edges and the permittivity, and pydefect 0.10.1 for the correction", "known_error": "Seven anion vacancies' levels were 0.6 eV from measured ones on average; formation energies were 0.5 eV off for Schottky and Frenkel pairs, nearly all in halides, and a like calculation of neutral oxygen vacancies was 0.8 eV off."}, "notes": ["Charges from +2 to −2 were calculated, in a supercell of 70 atoms whose images lie 11.4 Å apart. There, at one mean-value k-point, away from Γ, VASP relaxed 14 defect structures with PBEsol, and then, with r²SCAN+rVV10, the best at each charge that the defect held. A relaxation stops, often at its first step in the second functional, once it is predicted to gain under 4 meV more in the first or 8 meV in the second, and that gain is counted. One that runs out of steps may have up to 50 meV left. The size correction (after Kumagai and Oba) uses a static permittivity of 13.3, from our DFT code's perturbation theory with r²SCAN. That functional gives this crystal a direct gap of only 0.47 eV, so the permittivity is a rough one, from a coarse k-mesh that avoids the points of high symmetry.", "The remaining notes are on the crystal's structure and ground state.", "The ground state's two gaps alone don't show whether spin–orbit coupling has inverted the bands.", "With spin–orbit coupling a gap in r²SCAN+rVV10 is usually too narrow, unless the bands are inverted, so it needn't be nearer the real one than the gap without."], "caution": "Some of these results are doubtful; see the notes after them.", "structure": {"cell": {"a": 4.312, "c": 53.007}, "sites": [["Cd", "3a", 0, 0, 0], ["Ga", "3a", 0, 0, 0.1981], ["Ga", "3a", 0, 0, 0.3986], ["Ga", "3a", 0, 0, 0.5979], ["Ga", "3a", 0, 0, 0.7982], ["Sb", "3a", 0, 0, 0.1481], ["Sb", "3a", 0, 0, 0.5479], ["Sb", "3a", 0, 0, 0.7481], ["Sb", "3a", 0, 0, 0.9478], ["Se", "3a", 0, 0, 0.3526]], "relaxed_in": "r²SCAN+rVV10", "starting_structure": "a calculated one, made by putting other elements into a structure from the Materials Project or the Crystallography Open Database and relaxing it with the learned potential PET-OMat"}, "values": {"host_band_gap_eV": 0.8, "stable_charges": [0, -1, -2], "transition_levels": [{"charges": "0/-1", "above_valence_band_eV": 0.64, "below_conduction_band_eV": 0.16}, {"charges": "-1/-2", "above_valence_band_eV": 0.65, "below_conduction_band_eV": 0.15}], "formation_energy_with_fermi_level_at_valence_band_top_eV": {"+2": 2.1, "+1": 2.14, "0": 1.46, "-1": 2.1, "-2": 2.75}, "formation_energy_with_fermi_level_in_mid_gap_eV": 1.46, "growth_for_these_energies": {"favours_the_defect": "most", "chemical_potentials_from_elements_at_0_K_eV": {"Se": -1.45}, "in_equilibrium_with": ["the phases into which the crystal would decompose, in its place", "elemental Cd", "solid CdSe from the Materials Project"]}, "opposite_growth": {"chemical_potentials_from_elements_at_0_K_eV": {"Se": -0.95}, "in_equilibrium_with": ["the phases into which the crystal would decompose, in its place", "elemental Sb", "solid CdSe from the Materials Project", "solid GaSb from the Materials Project", "solid CdGa₂Se₄ from the Materials Project"], "adds_to_formation_energy_eV": 0.5}, "unpaired_electrons": {"0": 0, "-1": 1, "-2": 0}, "capture_of_a_carrier": {"charge_before": -1, "captures": "hole", "zero_phonon_line_eV": 0.64, "relaxation_energy_eV": 0.3, "mean_phonon_energy_meV": 9, "huang_rhys_factor": 32.2, "classical_barrier_to_nonradiative_capture_eV": 0.09, "emission_peak_if_radiative_eV": 0.33, "emission_width_at_300_K_eV": 0.3}}, "ground_state": {"method": "r²SCAN+rVV10", "program": "our DFT code", "energy_above_hull_meV_per_atom": 7, "magnetic_order": "none"}, "notes_on_the_results": {"notes": ["Aligned by the mean electrostatic potential, HSE06's valence-band top lies 0.13 eV below r²SCAN+rVV10's, and its conduction-band bottom 0.22 eV above r²SCAN+rVV10's, whose gap is 0.44 eV with the supercell's settings. These values leave out spin–orbit coupling, which narrows the ground state's gap by 0.21 eV. Unless it is said below, a deep level stays put while those edges move, so its depth changes by that edge's shift.", "No positive state was found to be stable in the gap (though the crossing (+2/0) lies only 0.32 eV inside the valence band).", "At a charge of 0, its nearest Ga (at first 2.44 Å away) moves about 0.6 Å inwards, and its 3 nearest Cd (at first 2.69 Å away) move by up to 0.4 Å outwards and 0.7 Å inwards. At a charge of −1, with one unpaired electron and 54% of the atoms' spin on one Ga, two Cd and three Sb, its nearest Ga (at first 2.44 Å away) moves about 0.6 Å inwards, and its 3 nearest Cd (at first 2.69 Å away) move about 0.6 Å inwards. At a charge of −2, its nearest Ga (at first 2.44 Å away) moves about 0.55 Å inwards, and its 3 nearest Cd (at first 2.69 Å away) move by 0.6 to 0.8 Å inwards.", "At a charge of +2 it or the atoms near it can rearrange, but the best such structure that was found misses being stable by 0.64 eV where it comes nearest: its nearest Ga (at first 2.44 Å away) moves about 0.45 Å outwards, and its 3 nearest Cd (at first 2.69 Å away) move about 0.5 Å outwards.", "These energies put the crystal 7 meV per atom above its competing phases of other formulas, which is within the functional's error, so it is taken as level with them, which narrows the chemical potentials' range or fixes them.", "At a charge of −1 the defect can capture a hole from the valence-band top, which frees 0.64 eV. The atoms then move, by 12.8 amu^½ Å in mass-weighted distance, and give 0.30 eV to phonons, so the emission peaks at 0.33 eV. By the forces that set off that motion, the phonons' mean energy is 9 meV, and so the Huang–Rhys factor is 32. That makes the band 0.13 eV wide at half its height in the cold, and 0.30 eV at 300 K. The two states' parabolas cross 0.09 eV up, which is the classical barrier to capture without light. Any error in HSE06's gap passes into these energies. Stiff modes rule the phonons' mean energy, so the Huang–Rhys factor is a lower bound. In our tests in GaN, this method's emission peaks were 0.15 to 0.9 eV too low.", "That near the conduction-band bottom, and at so high a charge, (−1/−2) may not lie in the gap at all, given the error of the correction for the cell's size.", "At a charge of +1, where it isn't stable, the last carriers may be the band's own, which only so small a cell holds near the defect. The level (0/−1) lies inside r²SCAN's own conduction band, and would leave the gap if it moved with that edge to HSE06's. The level (−1/−2) lies inside r²SCAN's own conduction band, and would leave the gap if it moved with that edge to HSE06's. The charge −1 is stable by only 0.01 eV, which is within this method's error, so it may not be stable at all.", "The remaining notes are on the crystal's structure and ground state.", "In r²SCAN+rVV10, a gap as narrow as this crystal's is often half the real one, or less."]}, "run_times": {"this_property": ["Our DFT code, r²SCAN single point, 2 runs (10 atoms): 5 s (49 k-points) and 10 s (169 k-points) on 4 vCPUs (AMD EPYC 9R45).", "Our DFT code, r²SCAN single point with band energies, 2 runs (10 atoms, 100 k-points): 11 s (bands at 20 k-points) and 19 s (bands at 55 k-points) on 4 vCPUs.", "Our DFT code, HSE06 single point with band energies (10 atoms, 64 k-points, bands at 3 k-points): 2.7 min on 16 vCPUs (AMD EPYC).", "Our DFT code, r²SCAN single point with band energies (10 atoms, 100 k-points, bands at 4 k-points): 11 s on 4 vCPUs (AMD EPYC).", "Our DFT code, r²SCAN DFPT permittivity and Born charges with their ground state (10 atoms, 25 k-points): 5.5 min on 4 vCPUs (AMD EPYC).", "Our DFT code, r²SCAN DFPT Γ-point phonons with their ground state (10 atoms, 25 k-points): 6.0 min on 16 vCPUs (AMD EPYC).", "pydefect, finite-size charge corrections, 16 runs: 2 to 4 s each on 4 vCPUs (AMD EPYC), summing to 47 s.", "Its runs, timed or not, include those on the perfect crystal, and any on an element, but not those behind its hull of competing phases."]}}